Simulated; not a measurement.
{"formula": "Mg15Bi", "space_group": "P-6m2", "property": "plasma frequency and Fermi velocity", "method": {"name": "r²SCAN", "program": "The DFT code and BoltzTraP2 26.3.1", "known_error": "In our tests on 28 metals, its plasma frequencies missed the measured ones by 13% in the median and were mostly too high, most of all in the magnets Fe and FeSn, at 1.7 and 2.6 times the measured."}, "notes": ["BoltzTraP2 interpolated the bands from 2254 irreducible k-points. The sums over the Fermi surface are at 300 K, without spin–orbit coupling. The plasma frequency is Drude's, unscreened. All electrons are taken to have one mean free path λ, which isn't calculated. Correlations that make electrons heavier are left out."], "values": {"plasma_frequency_eV": 4.68, "rms_fermi_velocity_1e5_m_per_s": 7.14, "resistivity_times_mean_free_path_1e-16_ohm_m2": 17.0, "lowest_plasma_frequency_eV": 4.65, "highest_plasma_frequency_eV": 4.74, "resistivity_times_mean_free_path_along_best_axis_1e-16_ohm_m2": 16.5, "resistivity_times_mean_free_path_along_worst_axis_1e-16_ohm_m2": 17.3}, "structure": {"cell": {"a": 6.395, "c": 10.392}, "sites": [["Mg", "1a", 0, 0, 0], ["Mg", "2h", "1/3", "2/3", 0.2493], ["Mg", "3j", 0.5001, 0.4999, 0], ["Mg", "3k", 0.4989, 0.5011, 0.5], ["Mg", "6n", 0.8311, 0.1689, 0.247], ["Bi", "1b", 0, 0, 0.5]], "relaxed_in": "r²SCAN", "starting_structure": "a calculated one from the Materials Project"}, "ground_state": {"method": "r²SCAN", "program": "dft", "energy_above_hull_meV_per_atom": 36, "magnetic_order": "none"}, "notes_on_the_results": {"notes": ["The plasma frequency is 4.65 eV in the ab plane and 4.74 along c, with a root mean square of 4.68. On their own k-mesh, these sums have 0.38 states per eV and atom at the Fermi level.", "The resistivity times λ is 17.3 × 10⁻¹⁶ Ω m² in the ab plane and 16.5 along c, with a harmonic mean of 17.0."]}, "run_times": {"this_property": ["r²SCAN single point with band energies, 12 runs (16 atoms, 144 k-points): from 10 s (bands at 30 k-points) to 78 s (bands at 1,127 k-points) on 16 vCPUs (AMD EPYC), summing to 9.2 min.", "BoltzTraP2, band interpolation and Boltzmann transport, 6 runs (16 atoms): from 6 s (9 bands, 30 irreducible k-points) to 62 s (10 bands, 2,254 irreducible k-points) on 4 vCPUs (AMD EPYC), summing to 1.8 min.", "Together these used 2.6 vCPU-hours."]}}